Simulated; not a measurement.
{"formula": "KNdS2", "space_group": "R-3m", "property": "large polarons", "method": {"name": "r²SCAN+rVV10, by Fröhlich's model and Feynman's solution of it, from the band masses, the Born charges and the vibrations at Γ, with the response to a field in r²SCAN", "program": "our DFT code", "known_error": "In our tests on six simple semiconductors and halides, the electrons' coupling lay within 20% of the value that follows from measurements in five (listed by Devreese, arXiv:cond-mat/0004497) and was half of it in CuCl (whose measured phonon we took from memory), and holes, edges of d or f bands and compounds of Pb, Bi or Po weren't tested; none of those tests used our PAW files with 4f in the core."}, "notes": ["With 4f held in the core, the band edges are those of the other electrons, and the real crystal may have a 4f level between them.", "Masses are in electron masses, at the polar phonons' energy from each band edge, and α is the Fröhlich coupling. The model leaves out short-range forces, which can trap a carrier whatever its α.", "Here k is in the reciprocal vectors of the cell that is given.", "The remaining notes are on the crystal's structure and ground state.", "Nd is calculated as trivalent, with its 4f electrons held in the core, so their moment and levels are left out. Its PAW file is pslibrary's, regenerated with an added f projector that was set by agreement with VASP.", "The gap in r²SCAN+rVV10 is usually too narrow, but the 4f levels that are left out, above all Pr's and Tb's, can really lie inside a wide gap, and make the real one narrower still."], "caution": "The crystal's structure or ground state is in some doubt; see the notes after the results.", "values": {"electron_frohlich_coupling": 2.03, "electron_polaron_binding_meV": 74, "electron_polaron_mass_m_e": 0.85, "hole_frohlich_coupling": 2.43, "hole_polaron_binding_meV": 88, "hole_polaron_mass_m_e": 1.4, "mean_longitudinal_polar_phonon_meV": 35}, "structure": {"cell": {"a": 4.17, "c": 21.857}, "sites": [["K", "3a", 0, 0, 0], ["Nd", "3b", 0, 0, 0.5], ["S", "6c", 0, 0, 0.237]], "relaxed_in": "r²SCAN+rVV10", "starting_structure": "a measured one from the Crystallography Open Database"}, "ground_state": {"method": "r²SCAN+rVV10", "program": "our DFT code", "energy_above_hull_meV_per_atom": 0, "magnetic_order_without_4f_moments": "none"}, "notes_on_the_results": {"notes": ["ε∞ is 4.58 and ε₀ is 12.0, and 1/ε∞ − 1/ε₀, as a mean over directions, is 0.133. The longitudinal polar modes that screen most lie at about 36 meV.", "Electrons, at the zone-boundary point k = (0, 0.5, 1): the conductivity mass is 0.54, and α uses ⟨√m⟩² = 0.60. Summed over the polar modes, α is 2.03, and with a mean phonon of 35 meV the length √(ħ/2mω) is 13.4 Å. The polaron is bound by 73.5 meV, and its mass is 0.85. With the band's anisotropy, the coupling is taken to add to the polaron's mass as α = 2.28 would in a round band. By direction and band, the masses run from about 0.34 to 1.6 or more, so one mass stands for them only roughly.", "Holes, at Γ: the conductivity mass is 0.83, and α uses ⟨√m⟩² = 0.86, over 2 bands. Summed over the polar modes, α is 2.43, and with a mean phonon of 35 meV the length √(ħ/2mω) is 11.2 Å. The polaron is bound by 88.2 meV, and its mass is 1.4. With the band's anisotropy, the coupling is taken to add to the polaron's mass as α = 2.74 would in a round band. The bands' mixing, which is left out, would make the polaron heavier. By direction and band, the masses run from about 0.30 to 2.4 or more, so one mass stands for them only roughly.", "The remaining notes are on the crystal's structure and ground state.", "Learned potentials relaxed some other structures of this formula and put them higher, and DFT didn't calculate them, so one may still be lower."]}, "run_times": {"this_property": ["Our DFT code, r²SCAN+rVV10 finite-difference Γ-point phonons with their ground state (4 atoms, 108 k-points): 3.5 min on 4 vCPUs (AMD EPYC).", "Our DFT code, r²SCAN DFPT permittivity and Born charges with their ground state (4 atoms, 108 k-points, 144-point k-mesh for the field's response in a reduced basis, 400-point k-mesh for the sum of the electric susceptibility): 47 s on 4 vCPUs (AMD EPYC).", "Our DFT code, r²SCAN+rVV10 single point with band energies, 2 runs (4 atoms, 108 k-points): 4 s (bands at 56 k-points) and 10 s (bands at 98 k-points) on 4 vCPUs (AMD EPYC).", "Together these used 18 vCPU-minutes."]}}